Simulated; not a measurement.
{"formula": "Sc4Si3", "space_group": "I-43d", "property": "Bader charges", "method": {"name": "r²SCAN, with Bader's analysis of the density", "program": "our DFT code", "known_error": "In our tests on over 100 crystals, our DFT code's and VASP's mean charges of an element differed by 0.01 e in the median, and by about 0.3 e at most, in perchlorates, where our DFT code's match a calculation with all the electrons."}, "notes": ["A Bader charge is not an oxidation state: in a salt it's usually smaller, and in an alloy it also counts how the atoms share the space.", "Our own script averages the atoms' charges, and gives any maximum of the density on a bond between two like atoms of a non-metal or metalloid to those atoms.", "Electrons between the atoms, as in an electride, count as an atom's unless the density has a maximum there."], "values": {"mean_charges_e": {"Sc": 1.51, "Si": -2.01}, "mean_basin_volumes_Å3": {"Sc": 11.8, "Si": 30.0}}, "structure": {"cell": {"a": 8.189}, "sites": [["Sc", "16c", 0.0691, 0.0691, 0.0691], ["Si", "12a", 0.375, 0, 0.25]], "relaxed_in": "r²SCAN", "starting_structure": "a calculated one from the Open Quantum Materials Database"}, "ground_state": {"method": "r²SCAN", "program": "our DFT code", "energy_above_hull_meV_per_atom": 63, "magnetic_order": "none"}, "run_times": {"this_property": ["Our DFT code, r²SCAN single point with Bader charges (14 atoms, 7×7×7 k-mesh): 23 s on 4 vCPUs (AMD EPYC)."]}}